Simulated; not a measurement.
{"formula": "Na3TaSe3S", "space_group": "R3m", "property": "effective masses", "method": {"name": "r²SCAN+rVV10 without spin–orbit coupling or phonons, as the bare bands' conductivity masses, averaged over each edge's carriers at 300 K", "program": "The DFT code and BoltzTraP2 26.3.1", "known_error": "We have no test on bands as narrow as its holes', whose masses depend strongly on the functional, and whose real carriers often hop as small polarons, while in our tests the electrons' masses of 12 semiconductors were 8% off HSE06's."}, "notes": ["A carrier's mass is the harmonic mean over directions.", "The distance to the next band is the least at one k-point, among the states within 0.1 eV of the edge.", "A density-of-states mass gives the effective density of states at 300 K, and can lie under the conductivity mass where a band isn't parabolic.", "Spin–orbit coupling on its heavy atoms can change the masses markedly.", "Coordinates of k are in the reciprocal axes of the conventional cell.", "The remaining notes are on the crystal's structure and ground state.", "The gap in r²SCAN+rVV10 is typically 20 to 30% too narrow, by our tests."], "structure": {"cell": {"a": 9.745, "c": 12.502}, "sites": [["Na", "9b", 0.1649, 0.8351, 0], ["Ta", "3a", 0, 0, 0.1671], ["Se", "9b", 0.1349, 0.8651, 0.23], ["S", "3a", 0, 0, 0.9855]], "relaxed_in": "r²SCAN+rVV10", "starting_structure": "a calculated one from the Open Quantum Materials Database"}, "values": {"electron_mass_mₑ": 2.7, "electron_masses_by_direction_mₑ": {"in the ab plane": 2.8, "along c": 2.7}, "electron_density_of_states_mass_mₑ": 4.2, "effective_density_of_conduction_states_at_300_K_per_cm3": 2.1e+20, "conduction_bottom_at": "Γ", "distance_to_the_next_conduction_band_eV": 0.0, "hole_mass_mₑ": 9.2, "hole_masses_by_direction_mₑ": {"in the ab plane": 9.3, "along c": 8.9}, "hole_density_of_states_mass_mₑ": 7.4, "effective_density_of_valence_states_at_300_K_per_cm3": 5e+20, "valence_top_at": "zone-boundary point k = (0, 0, 1.5)", "distance_to_the_next_valence_band_eV": 0.1}, "ground_state": {"method": "r²SCAN+rVV10", "program": "dft", "energy_above_hull_meV_per_atom": 103, "magnetic_order": "none"}, "notes_on_the_results": {"notes": ["Two bands meet at the conduction bottom, to within 5 meV."]}, "run_times": {"this_property": ["r²SCAN+rVV10 single point with band energies (8 atoms, 32 k-points, bands at 26 k-points): 9 s on 4 vCPUs (AMD EPYC).", "r²SCAN+rVV10 single point with band energies, 3 runs (8 atoms, 32 k-points): from 15 s (bands at 320 k-points) to 33 s (bands at 162 k-points) on 16 vCPUs, summing to 71 s.", "BoltzTraP2, band interpolation and Boltzmann transport (8 atoms, 5 bands, 148 irreducible k-points): 3 s on 4 vCPUs (AMD EPYC).", "Together these used 20 vCPU-minutes."]}}